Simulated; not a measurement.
{"formula": "(NH4)3P3O6N3H3·H2O", "space_group": "P2_1", "property": "refractive index and optical absorption", "method": {"name": "r²SCAN+rVV10 by independent particles, moved to HSE06's gap, without excitons, local fields, phonons or spin–orbit coupling", "program": "dft", "known_error": "In our tests on three crystals of molecules or rare-gas atoms the refractive index was 6 to 9% too high, partly because their relaxed cells are denser than the measured ones."}, "notes": ["The onsets rest on HSE06's gap, which is too narrow in such crystals, and leave out excitons, which lower a real edge and so take back much of that error, or reverse it. In our two tests, that gap lay 0.3 and 0.4 eV above the measured edge of absorption.", "The remaining notes are on the crystal's structure and ground state.", "In a crystal of molecules, the gap in r²SCAN+rVV10 was typically 35 to 45% narrower than by G₀W₀ in our tests."], "values": {"refractive_index_at_long_wavelengths": 1.57, "electronic_permittivity": 2.46, "refractive_index_at_589_nm": 1.58, "refractive_index_at_589_nm_by_polarisation": {"along c": 1.57, "along b": 1.58, "perpendicular to the bc plane": 1.58}, "birefringence_at_long_wavelengths": 0.011, "birefringence_at_589_nm": 0.011, "abbe_number": 74, "onset_of_direct_absorption_at_1_per_μm_eV": 7.84, "onset_above_band_gap_eV": 1.38, "onset_of_direct_absorption_at_10_per_μm_eV": 8.45, "direct_absorption_at_589_nm_per_μm": 0, "efficiency_of_an_ideal_solar_cell_0.5_μm_thick_by_direct_absorption_percent": 0.0}, "structure": {"cell": {"a": 6.512, "b": 12.856, "c": 6.899, "beta": 103.13}, "sites": [["P", "2a", 0.019, -0.0056, 0.2151], ["P", "2a", 0.1107, 0.8593, 0.5804], ["P", "2a", 0.2557, 0.5, 0.5041], ["O", "2a", 0.0013, 0.258, 0.4866], ["O", "2a", 0.1179, 0.4278, 0.9438], ["O", "2a", 0.1596, 0.0713, 0.1413], ["O", "2a", 0.3108, 0.849, 0.7408], ["O", "2a", 0.3427, 0.5799, 0.3869], ["O", "2a", 0.4034, 0.4196, 0.6186], ["O", "2a", 0.4777, 0.7587, 0.1079], ["N", "2a", 0.0398, 0.7248, 0.1273], ["N", "2a", 0.0523, 0.4425, 0.3451], ["N", "2a", 0.1394, 0.5602, 0.6684], ["N", "2a", 0.1731, 0.9203, 0.3876], ["N", "2a", 0.3932, 0.2199, 0.395], ["N", "2a", 0.4799, 0.027, 0.9409], ["H", "2a", 0.0312, 0.2947, 0.9246], ["H", "2a", 0.0284, 0.163, 0.9595], ["H", "2a", 0.0241, 0.7183, 0.2728], ["H", "2a", 0.0679, 0.4368, 0.2005], ["H", "2a", 0.0798, 0.6319, 0.616], ["H", "2a", 0.1989, 0.7291, 0.1306], ["H", "2a", 0.3334, 0.9249, 0.3929], ["H", "2a", 0.3114, 0.1713, 0.285], ["H", "2a", 0.2836, 0.2547, 0.4603], ["H", "2a", 0.3742, 0.4966, 0.9928], ["H", "2a", 0.3862, 0.0372, 0.0413], ["H", "2a", 0.408, 0.973, 0.836], ["H", "2a", 0.425, 0.791, -0.0222], ["H", "2a", 0.462, 0.3156, 0.8026], ["H", "2a", 0.481, 0.2746, 0.3402], ["H", "2a", 0.4998, 0.5964, 0.1248], ["H", "2a", 0.4963, 0.1719, 0.4952]], "relaxed_in": "r²SCAN+rVV10", "starting_structure": "a measured one from the Crystallography Open Database"}, "ground_state": {"method": "r²SCAN+rVV10", "program": "dft", "energy_above_hull_meV_per_atom": 14, "magnetic_order": "none"}, "notes_on_the_results": {"notes": ["Every transition is moved up by 1.23 eV, which makes the least direct gap 6.46 eV, as in HSE06. That is also its band gap.", "The transition across r²SCAN+rVV10's least direct gap, at Γ, is forbidden or nearly so: its Kane energy 2|p|²/m is under 0.01 eV. The first transition at that point whose mean Kane energy is 1 eV or more lies 1.58 eV higher.", "Direct absorption that is under 1 per μm, but can still matter in a thick piece, begins at the least direct gap of 6.46 eV.", "The polarisations' onsets lie close together: their spread, from where one reaches 1 per μm to where all do, is 0.08 eV.", "Up to 13 eV, the mean ε₂, smoothed by 0.1 eV, has a peak of 2.7 at 11.0 eV."]}, "run_times": {"this_property": ["HSE06 single point with band energies (66 atoms, 12 k-points, bands at 6 k-points): 54 s on 16 vCPUs (Intel Xeon).", "r²SCAN+rVV10 single point with independent-particle optics (66 atoms, 40 k-points, 250 bands, k·p interpolation between the k-points): 2.5 min on 16 vCPUs (Intel Xeon).", "r²SCAN+rVV10 single point with independent-particle optics (66 atoms, 40 k-points, 1 k-point for the optics, 102 empty bands): 85 s on 16 vCPUs (Intel Xeon).", "Together these used 77 vCPU-minutes."]}}